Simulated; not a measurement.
{"formula": "Pd2Te3", "space_group": "P-3m1", "property": "surface energy and work function", "of": {"face": "(1 0 -1 1)", "terminations": ["Te, with Pd at 0.84 Å and Te at 1.25 Å beneath it as cut", "Te, with Pd at 0.86 Å and Te at 1.12 Å beneath it as cut"]}, "method": {"name": "r²SCAN+rVV10 on a slab", "program": "dft", "known_error": "In our r²SCAN tests, work functions were 0.2 eV too low on average and up to 0.7 (37 faces of 16 crystals), and five elements' mean surface energies within 21% of measurement; compounds' are untested."}, "notes": ["The surface stress is rough: in our test on one face of a metal, it went from 0.8 to 1.9 N/m with the mesh and the thickness.", "Layers, chains or molecules can stay where the learned potential left them, with forces under the limit, so the outer atoms' moves are unsure.", "The cut isn't flat, but goes round some atoms.", "The cut breaks 11.9 Pd–Te (2.72 to 2.79 Å) bonds per nm², for the two new faces together.", "The slab's two sides differ, so its energy and stress are their means, and any pair of numbers is in the order of the terminations.", "The slab is bare and stoichiometric. A learned potential (PET-OMat) chose its cut and starting positions, from which r²SCAN+rVV10 relaxed it, with its middle held. A reconstruction may have been missed, and no other thickness was tried.", "The values leave out spin–orbit coupling."], "caution": "The crystal's structure or ground state is in some doubt; see the notes after the results.", "structure": {"cell": {"a": 4.097, "c": 15.978}, "sites": [["Pd", "1a", 0, 0, 0], ["Pd", "1b", 0, 0, 0.5], ["Pd", "2c", 0, 0, 0.1832], ["Te", "2d", "1/3", "2/3", 0.0926], ["Te", "2d", "1/3", "2/3", 0.4154], ["Te", "2d", "1/3", "2/3", 0.7331]], "relaxed_in": "r²SCAN+rVV10", "starting_structure": "a calculated one from the Open Quantum Materials Database", "slab": {"atoms": 30, "thickness_A": 10.4, "surface_cell": {"a": 4.1, "b": 16.49, "gamma": 82.9}}}, "values": {"mean_surface_energy_J_per_m2": 0.69, "work_function_eV": [5.05, 4.9], "mean_tensile_surface_stress_averaged_over_directions_N_per_m": 1.5, "outer_atoms_move_out_from_slab_middle_A": [{"Te": 0.02}, {"Te": -0.07}]}, "ground_state": {"method": "r²SCAN+rVV10", "program": "dft", "energy_above_hull_meV_per_atom": 13, "magnetic_order": "none"}, "notes_on_the_results": {"notes": ["Another cut of this face gives 0.78 J/m².", "The remaining notes are on the crystal's structure and ground state.", "Only estimates put some other structures of this formula higher, so one may still be lower. They rest on stored DFT results in the DFT code's r²SCAN, shifted by a fit to the scale of the DFT code's r²SCAN+rVV10. Only the shift depends on structures that a learned potential relaxed."]}, "run_times": {"this_property": ["The learned potential PET-OMat, first guess at the structure, which DFT may not use (10 atoms): 9 s on 4 vCPUs (AMD EPYC).", "The learned potential PET-OMat, screening and relaxations of candidate slabs, 3 runs (at most 112 atoms): from 68 s (1 face) to 4.0 min (14 faces) on 16 vCPUs (AMD EPYC), summing to 8.1 min.", "r²SCAN+rVV10 relaxation in a fixed cell, 4 runs (cell with vacuum): from 11 s (10 atoms, 81 k-points, 4 steps) to 3.6 min (60 atoms, 15 k-points, 7 steps) on 16 vCPUs (AMD EPYC), summing to 6.4 min.", "r²SCAN+rVV10 single point (10 atoms, 196 k-points, cell with vacuum): 32 s on 4 vCPUs (AMD EPYC).", "r²SCAN+rVV10 single point, 7 runs: from 13 s (10 atoms, 980 k-points) to 2.5 min (60 atoms, 28 k-points, cell with vacuum) on 16 vCPUs (AMD EPYC), summing to 8.0 min.", "Together these used 6.0 vCPU-hours.", "These runs were for 4 cuts of its faces together."]}}